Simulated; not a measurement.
{"formula": "NaTa3O8", "space_group": "Ibam", "property": "point defect", "of": {"defect": "F on O's site", "site": ["O", "8j", 0.0112, 0.8272, 0]}, "method": {"name": "HSE06 supercell at one k-point, with the atoms held where r²SCAN left them after a search in PBEsol, and corrected for its size", "program": "VASP 6.6.1, with our DFT code for the band gap and the permittivities, and pydefect 0.10.1 for the correction"}, "notes": ["Charges from +1 to −1 were calculated, in a supercell of 96 atoms whose images lie 10.1 Å apart. There, at one mean-value k-point, away from Γ, VASP relaxed twelve defect structures with PBEsol, and then, with r²SCAN, the best at each charge that the defect held. A relaxation stops, often at its first step in the second functional, once it is predicted to gain under 4 meV more in the first or 8 meV in the second, and that gain is counted. One that runs out of steps may have up to 50 meV left. The size correction (after Kumagai and Oba) uses a static permittivity of 22 to 74 by axis. Of three sites it is on the one that is lowest at a charge of +1, by 0.10 and 0.53 eV in PBEsol. Its other charges were started only there, and on another site its levels may differ.", "Only the nearest neighbours are listed, so longer bonds may be left out.", "In such a compound of Ta, HSE06's gap may be too wide as well as too narrow, and the levels' depths err with it.", "The remaining notes are on the crystal's structure and ground state.", "A real form can lie above another if it is made at high pressure or temperature. DFT can also misrank two forms, as r²SCAN puts rutile above anatase, and hcp Co above bcc.", "In a wide-gap oxide of Ti, V, Nb, Ta, Mo or W, the gap in r²SCAN is typically 0 to 15% below the measured edge of absorption, by our tests."], "caution": "Some of these results are doubtful; see the notes after them.", "structure": {"cell": {"a": 7.244, "b": 10.411, "c": 7.024}, "sites": [["Na", "4a", 0, 0, 0.25], ["Ta", "4b", 0.5, 0, 0.25], ["Ta", "8j", 0.2395, 0.2628, 0], ["O", "8j", 0.0112, 0.8272, 0], ["O", "8j", 0.115, 0.4298, 0], ["O", "16k", 0.1947, 0.358, 0.2968]], "relaxed_in": "r²SCAN", "starting_structure": "a measured one from the Crystallography Open Database"}, "values": {"host_band_gap_eV": 4.23, "stable_charges": [1, 0], "further_charges_may_be_stable": true, "transition_levels": [{"charges": "+1/0", "above_valence_band_eV": null, "below_conduction_band_eV": null}]}, "ground_state": {"method": "r²SCAN", "program": "our DFT code", "energy_above_hull_meV_per_atom": 8, "magnetic_order": "none"}, "notes_on_the_results": {"notes": ["VASP then ran HSE06 on two of the defect's structures and on the perfect cell, with the atoms held. Those are the states that were stable in r²SCAN or might become so, and the hybrid hasn't tested any other charge. The valence-band top is the perfect cell's highest level, moved by r²SCAN's step from its k-point to the true top, and the gap of 4.2 eV is HSE06's by our DFT code. These values leave out spin–orbit coupling, which hardly changes the ground state's gap.", "As the Fermi level rises through the gap, the defect's charge goes from +1 to 0. (+1/0) isn't settled: at a charge of 0, the search for a trapped electron found only one that has at most a quarter of its orbital on any one atom, and whose depth this method can't give. It isn't known whether the defect can turn negative.", "Counting from the valence-band top, the study from r²SCAN's energies, in the same gap, has (+1/0) not settled.", "At a charge of +1, it has 2 Ta at 2.12 to 2.26 Å and 2 Na at 2.50 Å, where O had 2 Ta at 1.93 to 2.04 Å and 2 Na at 2.52 Å.", "In HSE06 some of the charge is in a band at a charge of 0, so that state is left out.", "At a charge of −1 the extra electrons spread widely from each of the search's usual starting structures that settled in PBEsol, whose conduction band lies too low. So four distorted starting structures were relaxed again at a k-point where that band lies 0.41 eV higher. None gave a settled structure with those electrons localised in the gap. A DX centre isn't ruled out.", "These further numbers aren't settled. A state at a charge of 0 isn't counted, since some of the charge is in a band. If it is counted, then by HSE06's own states, at +1 and 0, (+1/0) lies 0.07 eV below the conduction-band bottom. The energy of an electron in a wide orbital depends on the cell. At its one k-point, the perfect crystal's lowest empty level lies 0.11 eV above the conduction-band bottom, and the electron gains up to 0.12 eV by exchange with itself.", "The remaining notes are on the crystal's structure and ground state.", "The crystal lies 8 meV per atom above another structure of this formula, one built by analogy with a form of LiTa₃O₈, in space group C2/c."], "on_the_method": {"known_error": "Twenty donors' levels were 0.13 eV from measured ones on average, but the eight deeper than 0.1 eV were 0.3 off and the worst 1.2."}}, "run_times": {"this_property": ["Our DFT code, r²SCAN single point (24 atoms, 48 k-points): 17 s on 4 vCPUs (Intel Xeon Platinum 8488C).", "Our DFT code, HSE06 single point with band energies (24 atoms, 3×3×3 k-mesh, bands at 3 k-points): 69 s on 16 vCPUs (Intel Xeon).", "Our DFT code, r²SCAN single point with band energies (24 atoms, 4×4×4 k-mesh, bands at 4 k-points): 18 s on 4 vCPUs (Intel Xeon).", "Our DFT code, r²SCAN DFPT Γ-point phonons, permittivity and Born charges with their ground state (24 atoms, 48 k-points, further k-points of its own for the field's response): 2.7 min on 4 vCPUs (Intel Xeon 6975P-C).", "pydefect, finite-size charge corrections, 18 runs: 2 to 3 s each on 4 vCPUs (AMD EPYC), summing to 47 s.", "Its runs, timed or not, include those on the perfect crystal, and the semilocal search for the defect's structures."]}}